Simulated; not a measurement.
{"formula": "SrLaSbTe", "space_group": "R3m", "property": "point defect", "of": {"defect": "Sb on Te's site"}, "method": {"name": "r²SCAN+rVV10 supercell at one k-point, searched from several starting structures in PBEsol, corrected for its size, and set against HSE06's band edges", "program": "VASP 6.6.1, with our DFT code for the band edges and the permittivity, and pydefect 0.10.1 for the correction"}, "notes": ["Charges from +1 to −1 were calculated, in a supercell of 48 atoms whose images lie 12.4 Å apart. There, at one mean-value k-point, away from Γ, VASP relaxed eight defect structures with PBEsol, and then, with r²SCAN+rVV10, the best at each charge that the defect held. A relaxation stops, often at its first step in the second functional, once it is predicted to gain under 4 meV more in the first or 8 meV in the second, and that gain is counted. One that runs out of steps may have up to 50 meV left. The size correction (after Kumagai and Oba) uses a static permittivity of 14.7 to 19.0 by axis.", "Only the nearest neighbours are listed, so longer bonds may be left out.", "The remaining notes are on the crystal's structure and ground state.", "Without spin–orbit coupling, a narrow gap in r²SCAN+rVV10 of a compound of Sb, Te, Hg or Tl can be too wide as well as too narrow.", "With spin–orbit coupling a gap in r²SCAN+rVV10 is usually too narrow, so it needn't be nearer the real one than the gap without."], "caution": "Some of these results are doubtful; see the notes after them.", "structure": {"cell": {"a": 4.674, "c": 22.954}, "sites": [["Sr", "3a", 0, 0, 0], ["La", "3a", 0, 0, 0.4928], ["Sb", "3a", 0, 0, 0.7514], ["Te", "3a", 0, 0, 0.2448]], "relaxed_in": "r²SCAN+rVV10", "starting_structure": "a calculated one from the Alexandria database"}, "values": {"host_band_gap_eV": 0.91, "stable_charges": [0, -1], "transition_levels": [{"charges": "0/-1", "above_valence_band_eV": 0.03, "below_conduction_band_eV": 0.89, "kind": "shallow acceptor"}], "formation_energy_with_fermi_level_at_valence_band_top_eV": {"0": 0.4, "-1": 0.42}, "formation_energy_with_fermi_level_in_mid_gap_eV": -0.03, "growth_for_these_energies": {"favours_the_defect": "most", "chemical_potentials_from_elements_at_0_K_eV": {"Sb": -0.2, "Te": -1.96}, "in_equilibrium_with": ["the phases into which the crystal would decompose, in its place", "solid SrTe from the Materials Project", "solid SrSb (structure by analogy)"]}, "opposite_growth": {"chemical_potentials_from_elements_at_0_K_eV": {"Sb": -0.37, "Te": -1.44}, "in_equilibrium_with": ["the phases into which the crystal would decompose, in its place", "solid LaSb from the Materials Project", "solid La₆Sb₅Te from Alexandria"], "adds_to_formation_energy_eV": 0.69}}, "ground_state": {"method": "r²SCAN+rVV10", "program": "our DFT code", "energy_above_hull_meV_per_atom": 66, "magnetic_order": "none"}, "notes_on_the_results": {"notes": ["Aligned by the mean electrostatic potential, HSE06's valence-band top lies 0.13 eV below r²SCAN+rVV10's, and its conduction-band bottom 0.06 eV above r²SCAN+rVV10's, whose gap is 0.73 eV with the supercell's settings. These values leave out spin–orbit coupling, which narrows the ground state's gap by 0.20 eV. Unless it is said below, a deep level stays put while those edges move, so its depth changes by that edge's shift.", "The level (0/−1) is shallow: no deeper state of its hole was found by a search that began in PBEsol, and a hydrogen-like model with a calculated band mass of 0.58 free-electron masses binds it by roughly 0.026 eV.", "At a charge of −1, it has 3 La at 3.24 Å and 3 Sr at 3.34 Å, where Te had 3 La at 3.34 Å and 3 Sr at 3.38 Å.", "These energies put the crystal 66 meV per atom above its competing phases of other formulas, so it is taken as level with them, which narrows the chemical potentials' range or fixes them.", "Much of the conduction-band bottom lies on La, whose 4f levels r²SCAN+rVV10 misplaces, so the defect's levels are less sure than usual.", "With the Fermi level less than 0.49 eV below the conduction-band bottom its energy is below zero, so it would form until it had pushed the Fermi level back. No growth is in equilibrium with so unstable a crystal. Its own atoms' chemical potentials are on average 0.07 eV higher than those that are used, and one element's may be many times that, which would shift the formation energies, but not the levels."], "on_the_method": {"known_error": "This sort of defect wasn't checked systematically, but donors' levels deeper than 0.1 eV were 0.4 eV from measured ones on average, and anion vacancies' 0.6 eV; formation energies were 0.5 eV off for Schottky and Frenkel pairs, nearly all in halides, and a like calculation of neutral oxygen vacancies was 0.8 eV off."}}, "run_times": {"this_property": ["Our DFT code, r²SCAN single point, 2 runs (4 atoms): 5 s (64 k-points) and 9 s (256 k-points) on 4 vCPUs (AMD EPYC).", "Our DFT code, r²SCAN single point with band energies, 3 runs (4 atoms): from 6 s (108 k-points, bands at 4 k-points) to 13 s (196 k-points, bands at 98 k-points) on 4 vCPUs (AMD EPYC), summing to 27 s.", "Our DFT code, HSE06 single point (4 atoms, 108 k-points): 15 s on 16 vCPUs (AMD EPYC).", "Our DFT code, r²SCAN DFPT Γ-point phonons, permittivity and Born charges with their ground state (4 atoms, 196 k-points, further k-points of its own for the field's response): 38 s on 16 vCPUs (AMD EPYC).", "pydefect, finite-size charge corrections, 7 runs: 2 to 3 s each on 4 vCPUs, summing to 20 s.", "Its runs, timed or not, include those on the perfect crystal, and any on an element, but not those behind its hull of competing phases."]}}